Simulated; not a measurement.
{"formula": "BiCuTe2", "space_group": "Pnma", "property": "electric field gradients and quadrupole couplings", "method": {"name": "r²SCAN+rVV10", "program": "dft", "known_error": "In our tests on 74 crystals, 83 quadrupole couplings of various elements lay typically 10% from the measured ones, and within 25% four times in five, though small ones can be far off."}, "notes": ["The gradients are for atoms at rest. Vzz is the tensor's principal value of largest size. A coupling is the size of eQVzz/h, for the isotope's tabulated quadrupole moment Q (Stone, IAEA, INDC(NDS)-0833, 2021, and for Bi arXiv:2503.19488). A site's number counts its element's sites in the structure's order. The gradients are calculated with harder PAW data than usual, which can change the gradients at elements other than Bi by about a tenth.", "Spin–orbit coupling is left out, which can move the gradients at and beside Bi and Te. In our tests it moved some heavy elements' by next to nothing, and Bi's in Bi₂Se₃ by over half.", "The remaining notes are on the crystal's structure and ground state.", "The ground state's band edges weren't searched for again with spin–orbit coupling, so its gap with that may be too wide. The ground state's two gaps alone don't show whether spin–orbit coupling has inverted the bands.", "r²SCAN+rVV10 puts Cu's and Ag's filled d levels too high, so such a compound's gap is typically 0.6 to 1.1 eV too narrow, and can close.", "With spin–orbit coupling a gap in r²SCAN+rVV10 is usually too narrow, unless the bands are inverted, so it needn't be nearer the real one than the gap without."], "caution": "The crystal's structure or ground state is in some doubt; see the notes after the results.", "values": {"sites": {"Bi": {"Vzz_1e21_V_per_m2": -26.3, "asymmetry": 0.33, "Vzz_axis": "at 18° to its shortest bond (to Te)", "isotope": "209Bi", "quadrupole_coupling_size_MHz": 268, "highest_NQR_line_MHz": 44.3}, "Cu": {"Vzz_1e21_V_per_m2": -0.52, "asymmetry": 0.49, "isotope": "63Cu", "quadrupole_coupling_size_MHz": 2.76, "highest_NQR_line_MHz": 1.43}, "Te1": {"Vzz_1e21_V_per_m2": 37.6, "asymmetry": 0.14}, "Te2": {"Vzz_1e21_V_per_m2": -23.7, "asymmetry": 0.21}}}, "structure": {"cell": {"a": 6.949, "b": 4.354, "c": 15.689}, "sites": [["Bi", "4c", 0.224, 0.25, 0.0514], ["Cu", "4c", 0.2605, 0.25, 0.827], ["Te", "4c", 0.127, 0.25, 0.3981], ["Te", "4c", 0.3939, 0.25, 0.6741]], "relaxed_in": "r²SCAN+rVV10", "starting_structure": "a calculated one, made by putting other elements into a structure from the Materials Project or the Crystallography Open Database and relaxing it with the learned potential PET-OMat"}, "ground_state": {"method": "r²SCAN+rVV10", "program": "dft", "energy_above_hull_meV_per_atom": 50, "magnetic_order": "none"}, "notes_on_the_results": {"notes": ["By Löwdin's projections, Bi's p orbital along the axis of Vzz holds 0.96 electrons, and the two across it 0.87 each on average. These counts move charge from anions to cations, so they compare only between sites with like neighbours, and to about 0.03 electron. In our tests an imbalance of under 0.2 electron followed the gradient poorly.", "The remaining notes are on the crystal's structure and ground state.", "Learned potentials relaxed some other structures of this formula and put them higher, and DFT didn't calculate them, so one may still be lower."]}, "run_times": {"this_property": ["r²SCAN+rVV10 single point with electric field gradients (16 atoms, 84 k-points, 800 eV cutoff): 36 s on 16 vCPUs (AMD EPYC).", "r²SCAN+rVV10 single point (16 atoms, 84 k-points): 21 s on 16 vCPUs (AMD EPYC).", "Together these used 15 vCPU-minutes."]}}